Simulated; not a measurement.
{"formula": "ZnSnP2", "space_group": "I-42d", "property": "the volume at which its energy is least, and the bulk modulus", "method": {"name": "AFQMC on the volume, starting from the crystal as relaxed in r²SCAN", "program": "Our DFT code; VASP 6.6.1", "by_quantity": ["bulk modulus: AFQMC, under hydrostatic pressure; in a supercell of 8 atoms, carried to the infinite crystal by the RPA", "volume: AFQMC; in a supercell of 8 atoms, carried to the infinite crystal by the RPA"], "in_general": "Auxiliary-field quantum Monte Carlo (AFQMC), without a constraint, in a supercell of up to 168 electrons, carried to the infinite crystal by Hartree–Fock and the random-phase approximation (RPA). It takes three volumes, without vibrations. For twelve simple crystals its volumes lay 0.9% above the measurements in Goldzak et al. (2022) on average, and r²SCAN's 1.2%. Its bulk moduli missed by 2% (at most 8%), and r²SCAN's by 3%. Our DFT code does the random walk, with harder atomic datasets than a ground state's, at their own cutoff. VASP gives Hartree–Fock and the RPA. Our own scripts choose the supercells, extrapolate in the basis and the k-mesh, and add the parts.", "caveats": ["Our DFT code calculated the energy by auxiliary-field quantum Monte Carlo (AFQMC) at 20.45, 22.60 and 24.97 Å³ per atom, in a supercell of 8 atoms at one k-point, with a basis made from PBEsol's orbitals. VASP carried it to the infinite crystal by the random-phase approximation (RPA) on Hartree–Fock orbitals. The cell's shape changes as it does under a slight pressure in r²SCAN. At each volume, r²SCAN relaxed the atoms.", "The errors are judged from the walk's noise, and from our tests on other crystals against measurements and in larger supercells."]}, "notes": ["Our DFT code calculated the energy by auxiliary-field quantum Monte Carlo (AFQMC) at 20.45, 22.60 and 24.97 Å³ per atom, in a supercell of 8 atoms at one k-point, with a basis made from PBEsol's orbitals. VASP carried it to the infinite crystal by the random-phase approximation (RPA) on Hartree–Fock orbitals. The cell's shape changes as it does under a slight pressure in r²SCAN. At each volume, r²SCAN relaxed the atoms.", "The errors are judged from the walk's noise, and from our tests on other crystals against measurements and in larger supercells. The curve's shape is r²SCAN's: the volume takes only its slope from AFQMC, and the bulk modulus its curvature too."], "values": {"volume_by_AFQMC_in_Å³_per_atom": 22.45, "correction_by_AFQMC_to_the_volume_in_%": -0.7, "bulk_modulus_by_AFQMC_in_GPa": 76}, "structure": {"cell": {"a": 5.651, "c": 11.324}, "sites": [["Zn", "4a", 0, 0, 0], ["Sn", "4b", 0, 0, 0.5], ["P", "8d", 0.2283, 0.25, 0.125]], "relaxed_in": "r²SCAN", "starting_structure": "a calculated one from the Materials Project"}, "notes_on_the_results": {"notes": ["Volume by AFQMC: 22.45 ± 0.24 Å³ per atom, with the atoms at rest, which is 0.7% smaller than r²SCAN's 22.60. The difference is no more than the error, so it doesn't settle which volume is the larger.", "Bulk modulus by AFQMC: 76 ± 6 GPa, at that volume. On the same path r²SCAN gives 73 GPa, at its own volume.", "From the smallest volume to the largest, AFQMC's energy changes by 5 meV per atom, and r²SCAN's by −9. Of AFQMC's, Hartree–Fock gives −183, the RPA's correlation 198 and the walk −10.", "Found in the same way, and set against r²SCAN's, the volume with Hartree–Fock alone is over 5% larger, and with the RPA on Hartree–Fock orbitals it is about 1% smaller."], "on_the_method": {"uncertainty_of_the_calculation": {"bulk modulus": "6.0 GPa", "volume": "0.24 Å³ per atom"}}}, "run_times": {"this_calculation": ["Our DFT code, PBEsol ground state (8 atoms, 3×3×3 k-mesh): 3 s on 4 vCPUs (AMD EPYC).", "Our DFT code, r²SCAN relaxation in a fixed cell, 5 runs (8 atoms, 200 k-points): from 15 s (2 steps) to 57 s (3 steps) on 4 vCPUs (AMD EPYC), summing to 3.0 min.", "Our DFT code, free-projection AFQMC energy with its PBEsol orbitals, 3 runs (8 atoms, 1 k-point, 52 correlated electrons, 169 orbitals): from 5.3 min (statistical error of 1.1 meV per atom) to 6.7 min (statistical error of 1.2 meV per atom) on 32 vCPUs, summing to 18 min."]}}